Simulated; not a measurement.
{"formula": "Ba3Gd4O9", "space_group": "R3", "property": "surface energy and band edges", "of": {"face": "(1 0 -1 4)", "terminations": ["Gd, with 2 O at 0.30 Å beneath it as cut", "Ba, with O at 0.09 Å beneath it as cut"]}, "method": {"name": "r²SCAN on a slab", "program": "dft"}, "notes": ["The slab's two sides differ, so its energy and stress are their means, and any pair of numbers is in the order of the terminations.", "The slab is bare and stoichiometric. A learned potential (PET-OMat, with Tb for Gd) chose its cut and starting positions, from which r²SCAN relaxed it, with its middle held.", "The remaining notes are on the crystal's structure and ground state.", "The gap in r²SCAN is typically 20 to 30% too narrow, by our tests.", "r²SCAN can choose the wrong magnetic order, or give one to a crystal that really has none."], "caution": "Some of these results are doubtful; see the notes after them.", "structure": {"cell": {"a": 6.165, "c": 25.827}, "sites": [["Ba", "3a", 0, 0, 0], ["Ba", "3a", 0, 0, 0.1676], ["Ba", "3a", 0, 0, 0.5784], ["Gd", "3a", 0, 0, 0.3024], ["Gd", "3a", 0, 0, 0.4282], ["Gd", "3a", 0, 0, 0.7397], ["Gd", "3a", 0, 0, 0.8661], ["O", "9b", 0.0151, 0.4304, 0.0289], ["O", "9b", 0.0939, 0.759, 0.9174], ["O", "9b", 0.1023, 0.3449, 0.4747]], "relaxed_in": "r²SCAN", "starting_structure": "a calculated one from the Open Quantum Materials Database", "slab": {"atoms": 80, "thickness_A": 20.6, "surface_cell": {"a": 6.17, "b": 11.17, "gamma": 90.0}}}, "values": {"mean_surface_energy_J_per_m2": null, "ionisation_energy_eV": null, "electron_affinity_eV": null}, "ground_state": {"method": "r²SCAN", "program": "dft", "energy_above_hull_meV_per_atom": 33, "magnetic_order": "ferrimagnetic", "kind_of_order_is_decided_in_this_method": false}, "notes_on_the_results": {"notes": ["More than 3.5 Å below the face, neighbouring atoms move 0.6 Å against each other as the slab relaxes, so it may no longer be a piece of this crystal. So its figures are unreliable, and none is given as a value.", "The cut breaks 10.2 Ba–O (2.63 to 3.28 Å) and 10.2 Gd–O (2.26 to 2.50 Å) bonds per nm², besides 2.9 Ba–O (3.54 to 3.64 Å) contacts, for the two new faces together.", "The remaining notes are on the crystal's structure and ground state.", "The magnetic order is undecided, since the lowest states are too close to rank with confidence. Its opposed Gd moments are equal, as in an antiferromagnet, and it counts as ferrimagnetic only because no symmetry relates their sites."], "on_the_method": {"known_error": "None applies, since it gives no value."}}, "run_times": {"this_property": ["The learned potential PET-OMat, first guess at the structure, which DFT may not use (16 atoms): 13 s on 4 vCPUs (AMD EPYC).", "The learned potential PET-OMat, screening and relaxations of candidate slabs, 4 runs (at most 96 atoms): from 70 s (1 face) to 5.0 min (14 faces) on 16 vCPUs, summing to 10 min.", "r²SCAN single point, 16 runs (spin-polarised): from 39 s (48 atoms, 4 k-points, cell with vacuum) to 17 min (64 atoms, 30 k-points, cell with vacuum) on 16 vCPUs (Intel Xeon), summing to 83 min.", "r²SCAN single point, 3 runs (16 atoms, spin-polarised): from 77 s (48 k-points) to 1.7 min (60 k-points) on 4 vCPUs (Intel Xeon), summing to 4.6 min.", "r²SCAN single point, 4 runs (spin-polarised, cell with vacuum): from 13 min (80 atoms, 45 k-points) to 29 min (96 atoms, 30 k-points) on 32 vCPUs (Intel Xeon), summing to 73 min.", "r²SCAN single point, unfinished (48 atoms, 16 k-points, spin-polarised, cell with vacuum): 5.0 h on 16 vCPUs (Intel Xeon).", "r²SCAN relaxation in a fixed cell, 7 runs (spin-polarised, cell with vacuum): from 2.0 min (48 atoms, 6 k-points, 9 steps) to 15 min (96 atoms, 12 k-points, 7 steps) on 16 vCPUs (Intel Xeon), summing to 43 min.", "HSE06 single point with band energies (16 atoms, 25 k-points, bands at 3 k-points, spin-polarised): 91 s on 16 vCPUs (Intel Xeon).", "r²SCAN single point with band energies, 2 runs (16 atoms, bands at 1 k-point, spin-polarised): 27 s (25 k-points) and 29 s (32 k-points) on 4 vCPUs (Intel Xeon).", "r²SCAN single point with band energies, 2 runs (80 atoms, 8 k-points, bands at 17 k-points, spin-polarised, cell with vacuum): 7.8 to 8.9 min each on 16 vCPUs (Intel Xeon).", "HSE06 single point, 2 runs (spin-polarised, cell with vacuum): 3.6 min (48 atoms, 4 k-points) and 28 min (64 atoms, 6 k-points) on 16 vCPUs (Intel Xeon).", "Together these used 169 vCPU-hours.", "These runs were for 7 cuts of its faces together."]}}